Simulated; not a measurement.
{"formula": "Ca4Mg[B4O6(OH)6](CO3)2", "space_group": "C2/m", "property": "point defect", "of": {"defect": "O vacancy", "site_is_one_of": [["O", "4i", 0.1025, 0, 0.303], ["O", "4i", 0.1803, 0, 0.8139], ["O", "4i", 0.3532, 0, 0.0503], ["O", "8j", 0.0455, 0.3271, 0.3255], ["O", "8j", 0.0569, 0.138, 0.7189], ["O", "8j", 0.2128, 0.3679, 0.6491]]}, "method": {"name": "r²SCAN+rVV10 supercell at one k-point, searched from several starting structures in PBEsol, corrected for its size, and set against HSE06's band edges", "program": "VASP 6.6.1, with our DFT code for the band edges and the permittivity, and pydefect 0.10.1 for the correction", "known_error": "Seven anion vacancies' levels were 0.6 eV from measured ones on average; formation energies were 0.5 eV off for Schottky and Frenkel pairs, nearly all in halides, and a like calculation of neutral oxygen vacancies was 0.8 eV off."}, "notes": ["The remaining notes are on the crystal's structure and ground state.", "The gap in r²SCAN+rVV10 is typically 20 to 30% too narrow, by our tests."], "caution": "Some of these results are doubtful; see the notes after them.", "values": {"stable_charges": null, "transition_levels": null, "formation_energy_with_fermi_level_at_valence_band_top_eV": null, "formation_energy_with_fermi_level_in_mid_gap_eV": null}, "structure": {"cell": {"a": 17.286, "b": 8.53, "c": 4.447, "beta": 101.37}, "sites": [["Ca", "8j", 0.1569, 0.2332, 0.1442], ["Mg", "2a", 0, 0, 0], ["H", "4i", 0.2181, 0, 0.6795], ["H", "8j", 0.0073, 0.3968, 0.2105], ["B", "4h", 0, 0.2288, 0.5], ["B", "4i", 0.099, 0, 0.6141], ["C", "4i", 0.3101, 0, 0.2546], ["O", "4i", 0.1025, 0, 0.303], ["O", "4i", 0.1803, 0, 0.8139], ["O", "4i", 0.3532, 0, 0.0503], ["O", "8j", 0.0455, 0.3271, 0.3255], ["O", "8j", 0.0569, 0.138, 0.7189], ["O", "8j", 0.2128, 0.3679, 0.6491]], "relaxed_in": "r²SCAN+rVV10", "starting_structure": "a measured one from the Crystallography Open Database"}, "ground_state": {"method": "r²SCAN+rVV10", "program": "our DFT code", "energy_above_hull_meV_per_atom": 32, "magnetic_order": "none"}, "notes_on_the_results": {"notes": ["By its imaginary polar vibration the perfect crystal would distort at 0 K, and these numbers are for the undistorted form.", "Charges from +2 to 0 were calculated, in a supercell of 105 atoms whose images lie 9.6 Å apart. There, at one mean-value k-point, away from Γ, VASP relaxed four defect structures with PBEsol, and then, with r²SCAN+rVV10, the best at each charge that the defect held. A relaxation stops, often at its first step in the second functional, once it is predicted to gain under 4 meV more in the first or 8 meV in the second, and that gain is counted. One that runs out of steps may have up to 50 meV left. The size correction (after Kumagai and Oba) uses a static permittivity taken as 6 to over 200 by axis. In our DFT code's perturbation theory with r²SCAN a polar vibration is imaginary, at 168i cm⁻¹, so the crystal has no static permittivity of its own, and that vibration is taken as real and very soft. Of the six sites that O has, only three were calculated.", "In our DFT code's perturbation theory with r²SCAN a polar vibration at Γ is imaginary, at 168i cm⁻¹, so the crystal would distort, unless zero-point motion or heat holds it. The numbers below are for its undistorted form, and may include some of that distortion's gain. Any correction for the cell's size uses a stand-in for its permittivity. So they are printed only as calculated, and, whatever is said below, none counts as a value.", "The band edges are HSE06's, by our DFT code, 6.7 eV apart. Aligned by the mean electrostatic potential, HSE06's valence-band top lies 0.88 eV below r²SCAN+rVV10's, and its conduction-band bottom 0.50 eV above r²SCAN+rVV10's, whose gap is 5.36 eV with the supercell's settings. Unless it is said below, a deep level stays put while those edges move, so its depth changes by that edge's shift.", "The defect's levels aren't settled, since at a charge of +2 and 0 the whole cell rearranged. Started from the same rearrangement, the perfect supercell falls by 4.12 eV in PBEsol, so at the search's rough settings the crystal itself isn't stable.", "These further numbers aren't settled. States at a charge of +2 and 0 aren't counted, since the whole cell rearranged. If they are counted, then by r²SCAN+rVV10's own states, at +2 and 0, (+2/0) lies 2.90 eV above the valence-band top. A rearranged cell's energy may include the 4.12 eV that the perfect supercell gains too. The formation energy in mid-gap is then −0.33 eV, under the conditions of growth that favour the defect most."]}, "run_times": {"this_property": ["Our DFT code, r²SCAN single point (35 atoms, 32 k-points): 20 s on 4 vCPUs (AMD EPYC).", "Our DFT code, r²SCAN single point (35 atoms, 135 k-points): 13 s on 16 vCPUs (AMD EPYC).", "Our DFT code, r²SCAN single point with band energies, 3 runs (35 atoms, 32 k-points): from 8 s (bands at 10 k-points) to 14 s (bands at 79 k-points) on 16 vCPUs (AMD EPYC), summing to 33 s.", "Our DFT code, HSE06 single point (35 atoms, 30 k-points): 1.7 min on 16 vCPUs (Intel Xeon).", "Our DFT code, r²SCAN single point with band energies (35 atoms, 64 k-points, bands at 4 k-points): 7 s on 16 vCPUs (Intel Xeon).", "Our DFT code, r²SCAN DFPT Γ-point phonons, permittivity and Born charges with their ground state (35 atoms, 32 k-points, further k-points of its own for the field's response): 78 s on 16 vCPUs (Intel Xeon).", "pydefect, finite-size charge corrections, 3 runs: 4 to 8 s each on 4 vCPUs, summing to 18 s.", "Its runs, timed or not, include those on the perfect crystal, and any on an element, but not those behind its hull of competing phases."]}}